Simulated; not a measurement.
{"guest": "P", "face": "Ru(10-10)", "about": "P in place of Ru, from the face inwards. That bears on whether it gathers at the face of a growing film of Ru, or is buried in it.", "method": "Plane-wave PAW DFT in VASP 6.6.1, with its usual datasets at 450 eV. rev-vdW-DF2 made the structures, from the proposals of the learned potential PET-MAD. RPBE, BEEF-vdW and r²SCAN+rVV10 are single points on those, with all lengths scaled to each one's own lattice. The face is an ideal one, in a small cell with no other defect, and energies are electronic unless they say otherwise. The slab is Ru60, 10.0 Å thick with its lowest 18 atoms held, in a cell of 0.69 nm² by 23.7 Å. Its k-mesh is 3×3 for structures and 4×4 shifted for energies, which are extrapolated from a Gaussian smearing of 0.2 eV, and have a dipole correction. The slab's runs have no spin, and each state was tested for a magnet from one start in rev-vdW-DF2. Against rev-vdW-DF2's, lengths are +0.9% in RPBE, +0.8% in BEEF-vdW, -0.3% in r²SCAN+rVV10. The guest is counted from PH3 less 3/2 H2, in the gas, and the atom that it replaces from solid Ru.", "search": "One Ru atom was replaced in each of 4 of its planes. At each site, PET-MAD relaxed 32 starts up to 1.5 Å off the site, and DFT the lowest one or two that stayed within 2.4 Å of it and left the other atoms on theirs. Any structure in which whole planes of the film had slid was set aside, even if lower, since these values are for the unfaulted film. The guest may be lower between the atoms, on top of the face, or where a neighbour has filled the site, none of which is sought here, and nor is any barrier.", "known_errors": ["Our check against measurements, mostly quoted ones, had only lone atoms in pure metals, with no halogen and only two on a lattice site. It added the interstitials' zero-point energies. For the deepest H's energy against the enthalpy of solution in the bulk, in 14 cases (H), rev-vdW-DF2 was off by a mean 0.11 eV (24% of their mean size), and by 21% in the changes between them, which met our mark. The first figure is 42% in RPBE, 52% in BEEF-vdW and 23% in r²SCAN+rVV10. For the face's state against the deepest, beside the enthalpy of segregation, in 15 cases (C, S, Si and H), rev-vdW-DF2 was off by a mean 0.29 eV (23% of their mean size), and by 56% in the changes between them, which missed our mark. The first figure is 25% in RPBE, 25% in BEEF-vdW and 30% in r²SCAN+rVV10. Those on a lattice site were off by 0.70 eV (50%) and 0.75 eV (79%), against measurements that we had marked beforehand as weak.", "In random samples, the differences between a case's states and tops moved by a mean 0.01 eV (1% of their mean size) and at most 0.10 eV, in 174 cases, with two more k-points each way in rev-vdW-DF2. Lone atoms' formation energies then moved by a mean 0.01 eV (1% of their mean size) and at most 0.14 eV, in 171 cases. The Bader charges' grid wasn't tested.", "Our DFT code, a second code with its own datasets, differed on the energies between states and tops by a mean 0.02 eV (1% of their mean size) and at most 0.14 eV, in 122 cases, and in r²SCAN+rVV10 by a mean 0.02 eV (1% of their mean size) and at most 0.15 eV, in 122 cases. It didn't repeat the formation energies.", "On lattice sites, a larger slab moved those differences in rev-vdW-DF2 by a mean 0.11 eV (13% of their mean size) and at most 0.53 eV, in 18 cases, and the formation energies by a mean 0.09 eV (5% of their mean size) and at most 0.59 eV, in 20 cases.", "Between the atoms, a larger slab moved those differences in rev-vdW-DF2 by a mean 0.08 eV (4% of their mean size) and at most 0.37 eV, in 9 cases, and the formation energies by a mean 0.05 eV (4% of their mean size) and at most 0.20 eV, in 9 cases.", "With three times the starts, on the same potential, 1 of 119 states and 1 of 15 tops were new or over 0.05 eV lower."], "sites": [{"site_under_the_outermost_atoms_Å": 0.0, "the_guest_lies": "in the site", "formation_energy_eV": {"rev-vdW-DF2": -2.31, "RPBE": -1.78, "BEEF-vdW": -2.11, "r²SCAN+rVV10": -2.34, "range": "0.56 eV, 26% of their mean size", "signs": "agree"}, "energy_over_that_at_4.6_Å_eV": {"rev-vdW-DF2": -2.61, "RPBE": -2.53, "BEEF-vdW": -2.51, "r²SCAN+rVV10": -2.8, "range": "0.29 eV, 11% of their mean size", "signs": "agree"}, "in_rev-vdW-DF2": {"move_off_the_site_Å": 0.24, "height_over_the_clean_face's_outermost_atoms_Å": -0.24, "nearest_neighbours_Å": {"Ru": [2.46, 2.46, 2.52, 2.52, 2.53, 2.53, 2.81, 2.81]}, "bader_charge_e": -0.29, "largest_move_of_a_film_atom_Å": 0.1, "it_and_its_neighbours_Å": "P 0.00 0.00 -0.24; Ru 1.35 0.00 -2.29; Ru -1.36 0.00 -2.29; Ru 1.33 2.10 -0.67; Ru 1.33 -2.10 -0.67; Ru -1.33 2.10 -0.67; Ru -1.33 -2.10 -0.67; Ru 2.80 0.00 0.04; Ru -2.80 0.00 0.04"}}, {"site_under_the_outermost_atoms_Å": 0.7, "the_guest_lies": "beside or over the vacancy, rather than in it", "formation_energy_eV": {"rev-vdW-DF2": -1.55, "RPBE": -1.05, "BEEF-vdW": -1.29, "r²SCAN+rVV10": -1.55, "range": "0.50 eV, 37% of their mean size", "signs": "agree"}, "energy_over_that_at_4.6_Å_eV": {"rev-vdW-DF2": -1.84, "RPBE": -1.8, "BEEF-vdW": -1.7, "r²SCAN+rVV10": -2.02, "range": "0.32 eV, 17% of their mean size", "signs": "agree"}, "in_rev-vdW-DF2": {"move_off_the_site_Å": 1.04, "height_over_the_clean_face's_outermost_atoms_Å": 0.35, "nearest_neighbours_Å": {"Ru": [2.46, 2.46, 2.47, 2.47, 2.95, 2.95]}, "bader_charge_e": -0.27, "largest_move_of_a_film_atom_Å": 0.11, "it_and_its_neighbours_Å": "P 0.00 0.00 0.35; Ru 1.32 2.04 -0.03; Ru 1.32 -2.04 -0.03; Ru -1.33 2.04 -0.04; Ru -1.33 -2.04 -0.03; Ru 2.76 0.00 -0.70; Ru -2.76 0.00 -0.70"}}, {"site_under_the_outermost_atoms_Å": 3.0, "the_guest_lies": "in the site", "formation_energy_eV": {"rev-vdW-DF2": 0.49, "RPBE": 0.93, "BEEF-vdW": 0.57, "r²SCAN+rVV10": 0.66, "range": "0.44 eV, 66% of their mean size", "signs": "agree"}, "energy_over_that_at_4.6_Å_eV": {"rev-vdW-DF2": 0.19, "RPBE": 0.18, "BEEF-vdW": 0.17, "r²SCAN+rVV10": 0.2, "range": "0.03 eV, 16% of their mean size", "signs": "agree"}, "in_rev-vdW-DF2": {"move_off_the_site_Å": 0.15, "height_over_the_clean_face's_outermost_atoms_Å": -3.15, "nearest_neighbours_Å": {"Ru": [2.58, 2.58, 2.6, 2.6, 2.66, 2.67, 2.67, 2.67, 2.74, 2.74, 2.8, 2.8]}, "bader_charge_e": -0.22, "largest_move_of_a_film_atom_Å": 0.05, "it_and_its_neighbours_Å": "P 0.00 0.00 -3.15; Ru 0.00 2.14 -4.59; Ru 0.00 -2.15 -4.59; Ru 1.37 -0.01 -5.36; Ru -1.37 -0.01 -5.36; Ru 1.34 2.12 -2.25; Ru -1.34 2.12 -2.25; Ru 1.34 -2.13 -2.25; Ru -1.34 -2.13 -2.25; Ru 2.74 0.00 -3.01; Ru -2.74 0.00 -3.01; Ru 1.33 0.00 -0.68; Ru -1.33 0.00 -0.68"}}, {"site_under_the_outermost_atoms_Å": 4.6, "the_guest_lies": "in the site", "formation_energy_eV": {"rev-vdW-DF2": 0.29, "RPBE": 0.75, "BEEF-vdW": 0.4, "r²SCAN+rVV10": 0.46, "range": "0.46 eV, 97% of their mean size", "signs": "agree"}, "in_rev-vdW-DF2": {"move_off_the_site_Å": 0.06, "height_over_the_clean_face's_outermost_atoms_Å": -4.65, "nearest_neighbours_Å": {"Ru": [2.6, 2.61, 2.61, 2.61, 2.68, 2.69, 2.7, 2.7, 2.74, 2.75, 2.76, 2.77]}, "bader_charge_e": -0.27, "largest_move_of_a_film_atom_Å": 0.04, "it_and_its_neighbours_Å": "P 0.00 0.00 -4.65; Ru 1.34 2.12 -5.35; Ru 1.34 -2.12 -5.35; Ru -1.35 2.12 -5.35; Ru -1.35 -2.12 -5.35; Ru 1.34 0.00 -6.98; Ru -1.36 0.00 -6.98; Ru -0.01 2.14 -3.01; Ru -0.01 -2.15 -3.01; Ru 2.74 0.00 -4.59; Ru -2.75 0.00 -4.59; Ru 1.36 0.00 -2.25; Ru -1.37 0.00 -2.25"}}], "run_times": ["rev-vdW-DF2 single points on a crystal at several volumes in VASP (2 atoms): 370 s on 16 vCPUs (AMD EPYC).", "RPBE single points on a crystal at several volumes in VASP (2 atoms): 45 s on 16 vCPUs (AMD EPYC).", "BEEF-vdW single points on a crystal at several volumes in VASP (2 atoms): 384 s on 16 vCPUs (AMD EPYC).", "r²SCAN+rVV10 single points on a crystal at several volumes in VASP (2 atoms): 132 s on 16 vCPUs (AMD EPYC).", "a search with the learned potential PET-MAD, 5 runs (60 atoms): 38 to 600 s each on 16 vCPUs (AMD EPYC, Intel Xeon).", "rev-vdW-DF2 relaxation of a slab in VASP, with the learned potential PET-MAD choosing the steps, 7 runs (60 atoms): 960 to 2,096 s each on 16 vCPUs (AMD EPYC, Intel Xeon).", "rev-vdW-DF2 single point on a slab in VASP, with Bader's charges by critic2, 5 runs (60 atoms): 788 to 1,452 s each on 16 vCPUs (AMD EPYC).", "RPBE, BEEF-vdW and r²SCAN+rVV10 single points on a slab in VASP, 5 runs (60 atoms): 2,669 to 4,532 s each on 16 vCPUs (AMD EPYC).", "rev-vdW-DF2 test for spin in VASP, 5 runs (60 atoms): 1,815 to 2,945 s each on 16 vCPUs (AMD EPYC, Intel Xeon).", "rev-vdW-DF2 relaxation of a molecule, and its single points in four functionals, in VASP, 2 runs (2 to 4 atoms): 132 to 197 s each on 16 vCPUs (AMD EPYC)."]}